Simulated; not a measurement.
{"formula": "PbCrSn2Cl8", "space_group": "P-1", "property": "relaxed structure and formation energy", "method": {"name": "r²SCAN+U+rVV10 (U = 1 eV on Cr)", "program": "dft", "known_error": "On oxides and halides with a U in our tests, it missed measured formation enthalpies by 0.03 eV per atom and volumes by 2% on average. Its competing phases and elements may have used any of our builds. Put on one zero, their energies agreed within 0.13 meV per atom in nine of ten, but about one magnetic run in fifty ended in another state."}, "notes": ["A learned potential took the relaxation's first steps, and DFT finished it. No distortion of lower symmetry was looked for, except any that an order of spins or orbitals brings, so the crystal may be unstable against one.", "The values with spin–orbit coupling rest on a further run, with no atom moved and the spins started along c. All the others leave it out. In our tests on four compounds of Pb, formation energies lay 0.12 eV per atom below measured enthalpies on average without the coupling, and 0.03 below with it.", "The hull is built from a list of measured and predicted phases of these elements, in the same method. Most of those were relaxed by a learned potential and then loosely by DFT, which in a few left the potential's cell as it was.", "The energies of the metals with a U, and of O₂, F₂ and Cl₂, each have a shift that is fitted to measured formation enthalpies.", "A label such as Cl1 counts that element's sites, in the structure's order.", "The formation energy is relative to fcc Pb, Cr's fitted energy, grey Sn and Cl₂'s fitted energy.", "Our list of phases has no other structure of this formula, so none was compared.", "Its gap is called direct or indirect in the zone of the magnetic cell, which is twice as large as the crystal's primitive cell and folds its bands.", "In our tests on five chlorides and bromides, the gap in r²SCAN with a U was up to 1.5 eV too narrow.", "r²SCAN+U+rVV10 can choose the wrong magnetic order, or give one to a crystal that really has none."], "caution": "Some of these results are doubtful; see the notes after them.", "values": {"formation_energy_eV_per_atom": -1.185, "energy_above_hull_meV_per_atom": 70, "band_gap_eV": 1.5, "gap_is_direct": false, "least_direct_gap_eV": 1.59, "density_g_per_cm3": 3.86, "volume_Å3_per_atom": 27.99, "magnetic_order": "antiferromagnetic", "kind_of_order_is_decided_in_this_method": true, "net_moment_μB_per_formula_unit": 0.0, "formation_energy_with_spin_orbit_eV_per_atom": -1.154, "band_gap_with_spin_orbit_eV": 1.43, "dimensions_of_bonding": 3, "is_polar": false, "nearest_neighbours_Å": {"Cr–Cl": 2.42, "Sn–Cl": 2.58, "Pb–Cl": 2.82}, "neighbours": {"Pb": "6 Cl (2 at 2.82, 2 at 2.96 and 2 at 2.97 Å) [PbCl₆ octahedron, angles 67 to 113°]", "Cr": "6 Cl (2 at 2.42, 2 at 2.44 and 2 at 2.82 Å) [CrCl₆ octahedron, uneven bonds, angles 85 to 95°]", "Sn": "6 Cl at 2.58 to 3.13 Å [SnCl₆ octahedron, uneven bonds, angles 78 to 110°]", "Cl1 and Cl2": "1 Cr at 2.42 to 2.44 Å, 1 Sn at 2.87 Å and 1 Pb at 2.96 to 2.97 Å", "Cl3": "2 Sn at 2.58 and 2.89 Å and 1 Cr at 2.82 Å", "Cl4": "2 Sn at 2.69 and 3.13 Å and 1 Pb at 2.82 Å"}, "shortest_distances_of_other_pairs_Å": {"Sn–Sn": 3.95}, "lowest_mixture_of_other_formulas": [{"formula": "SnCl2", "space_group": "Pnma", "share_of_atoms": 0.5, "formation_energy_eV_per_atom": -1.144, "structure_is_from": "the Materials Project"}, {"formula": "CrCl2", "space_group": "Pnnm", "share_of_atoms": 0.25, "formation_energy_eV_per_atom": -1.346, "structure_is_from": "the Materials Project"}, {"formula": "PbCl2", "space_group": "Pnma", "share_of_atoms": 0.25, "formation_energy_eV_per_atom": -1.389, "structure_is_from": "the Materials Project"}], "energy_above_that_mixture_meV_per_atom": 70}, "structure": {"cell": {"a": 5.916, "b": 6.733, "c": 8.445, "alpha": 88.43, "beta": 89.56, "gamma": 87.51}, "sites": [["Pb", "1a", 0, 0, 0], ["Cr", "1b", 0, 0, 0.5], ["Sn", "2i", 0.5305, 0.4929, 0.7331], ["Cl", "2i", 0.2135, 0.8277, 0.7127], ["Cl", "2i", 0.2581, 0.8974, 0.2917], ["Cl", "2i", 0.2475, 0.3428, 0.5431], ["Cl", "2i", 0.2669, 0.3347, 0.9607]], "relaxed_in": "r²SCAN+U+rVV10 (U = 1 eV on Cr)", "before_relaxation": {"source": "a calculated one from the Alexandria database", "space_group": "P-1", "cell": {"a": 6.41, "b": 6.834, "c": 8.373, "alpha": 89.06, "beta": 89.5, "gamma": 86.63}, "sites": [["Pb", "1a", 0, 0, 0], ["Cr", "1b", 0, 0, 0.5], ["Sn", "2i", 0.4965, 0.4913, 0.7352], ["Cl", "2i", 0.2039, 0.8369, 0.7086], ["Cl", "2i", 0.2238, 0.8624, 0.2928], ["Cl", "2i", 0.2673, 0.335, 0.5181], ["Cl", "2i", 0.2706, 0.3202, 0.9805]]}}, "notes_on_the_results": {"notes": ["Through its 6 Cl, Pb shares edges with 2 Cr, and corners with 8 Sn. Through its 6 Cl, Cr shares edges with 2 Pb, and corners with 8 Sn. Through its 6 Cl, Sn shares edges with 2 Sn, and corners with 4 Pb and 4 Cr.", "Occupations of the d shells' natural orbitals, out of 1 for each spin, with U = 1 eV on Cr: Cr, majority 0.99 × 3, 0.97, 0.27 and minority 0.16, 0.08, 0.05, 0.04, 0.03.", "The electrons with a U may settle in several states, and this is the lowest that a search found in this cell."]}, "run_times": {"relaxation_and_ground_state": ["The learned potential PET-OMat, first guess at the structure, which DFT may not use (12 atoms): 10 s on 4 vCPUs (Intel Xeon).", "r²SCAN+U+rVV10 single point, 22 runs (spin-polarised): from 7 s (12 atoms, 32 k-points, light settings) to 35 s (24 atoms, 16 k-points, light settings) on 16 vCPUs (Intel Xeon), summing to 5.2 min.", "r²SCAN+U+rVV10 search for the lowest filling of the orbitals (12 atoms, 8 k-points, spin-polarised, light settings): 30 s on 4 vCPUs (Intel Xeon).", "r²SCAN+U+rVV10 search for the lowest filling of the orbitals (24 atoms, 8 k-points, spin-polarised, light settings): 16 s on 16 vCPUs (Intel Xeon).", "r²SCAN+U+rVV10 relaxation, 5 runs (spin-polarised): from 15 s (12 atoms, 32 k-points, 2 steps) to 96 s (24 atoms, 60 k-points, 2 steps) on 16 vCPUs (Intel Xeon), summing to 3.2 min.", "r²SCAN+U+rVV10 single point with band energies, 3 runs (24 atoms, spin-polarised): from 13 s (12 k-points, bands at 13 k-points) to 50 s (60 k-points, bands at 70 k-points) on 16 vCPUs (Intel Xeon), summing to 89 s.", "r²SCAN+U+rVV10+SOC single point with band energies (24 atoms, 12 k-points, bands at 13 k-points): 55 s on 16 vCPUs (Intel Xeon).", "Together these used 3.0 vCPU-hours."]}}